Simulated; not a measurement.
{"formula": "CaSnAs", "space_group": "P4/nmm", "property": "orbital make-up of the electronic states", "method": {"name": "r²SCAN+rVV10, with Löwdin's projections of the states", "program": "our DFT code", "known_error": "In our tests on 61 crystals, our DFT code and VASP agreed within 0.05 eV on a centre and 1 point on a share nine times in ten, but another choice of orbitals often changes a share by 10 to 60% of itself, and typically moves a centre by 0.1 eV, or by 0.3 for an early metal's d and 0.7 for a metal's p."}, "notes": ["Our DFT code projects the states on free atoms' orbitals, made orthogonal by Löwdin's method, and our own script averages over energy, so counts and shares are approximate.", "A shell's centre is the mean energy of the middle 80% of its filled states, over all its element's atoms, and its marks are the means around their 10% and 90% points. Its count includes its share of the bonds, so a formally empty shell has one too.", "Energies are from the Fermi level, and states are counted down to −17 eV. A shell may have gaps between its marks, so its centre is a mean and needn't be a level. Weight in a distant band can pull a mark far out, and the centre too.", "Densities of states are of both spins, and are converged to about 5%, except beside narrow peaks and in dips. Those at the Fermi level are averaged over about 0.1 eV, so beside a steep edge they take in its tail.", "The rest of the states lies in shells that aren't named, such as most elements' outer s, or in no orbital, as between the atoms. Most metals' empty p shells aren't projected on, so their neighbours' counts and shares take in part of that weight.", "The empty d shell of Ca is projected on for the shares, and not for the counts.", "The d shell of Ca is wide enough to take in part of the neighbours' states, so its weight at the Fermi level can be too high.", "These states are calculated without spin–orbit coupling, which would split Sn 5p."], "structure": {"origin_choice": 2, "cell": {"a": 4.235, "c": 8.944}, "sites": [["Ca", "2c", 0.25, 0.25, 0.1628], ["Sn", "2c", 0.25, 0.25, 0.5456], ["As", "2c", 0.25, 0.25, 0.8313]], "relaxed_in": "r²SCAN+rVV10", "starting_structure": "a calculated one, made by putting other elements into a structure from the Materials Project or the Crystallography Open Database and relaxing it with the learned potential PET-OMat"}, "values": {"filled_shells": {"Sn 5s": {"electrons_per_atom": 1.5, "centre_eV": -7.36, "lower_mark_eV": -11.0, "upper_mark_eV": -2.8}, "Sn 5p": {"electrons_per_atom": 2.5, "centre_eV": null, "lower_mark_eV": null, "upper_mark_eV": -1.0}, "As 4s": {"electrons_per_atom": 1.7, "centre_eV": -10.47, "lower_mark_eV": -11.2, "upper_mark_eV": -6.9}, "As 4p": {"electrons_per_atom": 4.5, "centre_eV": -2.13, "lower_mark_eV": -4.2, "upper_mark_eV": -0.9}}, "states_at_the_fermi_level_per_eV_per_atom": 0.24, "mean_states_per_eV_per_atom_in_ranges_from_the_fermi_level": {"−1.5 to 0 eV": 0.4, "−0.3 to 0 eV": 0.23, "0 to 0.3 eV": 0.25, "0 to 1.5 eV": 0.21}, "shares_at_the_fermi_level_percent": {"Sn 5p": 42, "As 4p": 37, "Ca 3d": 12, "Sn 5s": 6, "the rest": 3}, "states_at_the_fermi_level_per_eV_per_atom_of_its_element": {"Ca 3d": 0.084, "Sn 5s": 0.042, "Sn 5p": 0.3, "As 4s": 0.002, "As 4p": 0.26}}, "ground_state": {"method": "r²SCAN+rVV10", "program": "our DFT code", "energy_above_hull_meV_per_atom": 0, "magnetic_order": "none"}, "notes_on_the_results": {"notes": ["Part of Sn 5p lies far down, among the s bands, which pull its lower mark down to −8.9 eV, and can pull its centre too, which comes out at −3.46 eV, so neither is given as a value.", "Within 1.5 eV of the Fermi level the density of states, per eV and atom and averaged over about 0.1 eV, is highest (0.79) at the lower end of that range. Within 1.5 eV of the Fermi level it is lowest (0.14) at +0.75 eV."]}, "run_times": {"this_property": ["Our DFT code, r²SCAN+rVV10 single point with density of states, 2 runs (6 atoms, 324 k-points, 2,048-point k-mesh for the density of states): 13 to 19 s each on 16 vCPUs (AMD EPYC).", "Of these, the runs added for the analysis of the shells (methods run: r²SCAN+rVV10) used 5.1 vCPU-minutes.", "Of these, the runs added for the analysis of the Fermi level (methods run: r²SCAN+rVV10) used 3.5 vCPU-minutes.", "A calculation may also rest on runs that weren't added for it."]}}